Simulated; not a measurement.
{"formula": "Ti6GaSb", "space_group": "Amm2", "property": "altermagnetism and spin splitting", "method": {"name": "r²SCAN", "program": "dft", "known_error": "Its classing of a given order agreed with a second analysis for all 137 antiferromagnets in our tests, so it is as sure as the calculated order and structure."}, "notes": ["The values leave out spin–orbit coupling.", "The remaining notes are on the crystal's structure and ground state.", "r²SCAN can give a metal moments that are too large, or that the real one lacks, and can choose the wrong order."], "structure": {"cell": {"a": 4.672, "b": 6.155, "c": 9.501}, "sites": [["Ti", "2a", 0, 0, 0], ["Ti", "2b", 0.5, 0, 0.261], ["Ti", "4d", 0, 0.2333, 0.7239], ["Ti", "4e", 0.5, 0.2231, 0.5359], ["Ga", "2a", 0, 0, 0.4593], ["Sb", "2b", 0.5, 0, 0.8017]], "relaxed_in": "r²SCAN", "starting_structure": "a calculated one from the Alexandria database"}, "values": {"is_altermagnet": false, "largest_spin_moment_within_a_sphere_μB": 0.73}, "ground_state": {"method": "r²SCAN", "program": "dft", "energy_above_hull_meV_per_atom": 14, "magnetic_order": "antiferromagnetic"}, "notes_on_the_results": {"notes": ["In the calculated order, spins are parallel out to 3.41 Å, and opposed in all of the Ti1–Ti2 pairs at 4.48 Å and in none of the Ti1–Ti1 pairs at 4.67 Å. That leaves out the Ti atoms with smaller moments. An element's sites are numbered as they come in the structure. The real crystal's pattern can be another.", "It isn't an altermagnet, since a translation takes one spin's atoms to the other's, which makes the two spins' bands the same at every k-point. None of the orders that were searched is one."]}}